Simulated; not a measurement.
{"formula": "LaNiO2(O2)", "space_group": "P-1", "property": "surface energy and band edges", "of": {"face": "(0 0 1)", "terminations": ["O, with La at 0.90 Å beneath it as cut", "O, with Ni at 0.11 Å beneath it as cut"]}, "method": {"name": "r²SCAN+U (U = 2.4 eV on Ni) on a slab, with HSE06 for the band edges that are marked so", "program": "dft"}, "notes": ["The cut breaks 7.0 La–O (2.62 Å) and 7.0 Ni–O (1.80 Å) bonds per nm², for the two new faces together.", "The slab's two sides differ, so its energy and stress are their means, and any pair of numbers is in the order of the terminations.", "The slab is bare and stoichiometric. A learned potential (PET-OMat) chose its cut and starting positions, from which r²SCAN+U relaxed it, with its middle held.", "The remaining notes are on the crystal's structure and ground state.", "In our tests on oxides, the gap in r²SCAN with a U missed measured ones by 0.5 eV on average, and was about as often too wide as too narrow.", "r²SCAN+U can choose the wrong magnetic order, or give one to a crystal that really has none."], "caution": "Some of these results are doubtful; see the notes after them.", "structure": {"cell": {"a": 3.977, "b": 4.021, "c": 5.732, "alpha": 72.42, "beta": 74.47, "gamma": 63.64}, "sites": [["La", "1a", 0, 0, 0], ["Ni", "1h", 0.5, 0.5, 0.5], ["O", "2i", 0.0032, 0.1676, 0.5211], ["O", "2i", 0.382, 0.3886, 0.8322]], "relaxed_in": "r²SCAN+U (U = 2.4 eV on Ni)", "starting_structure": "a calculated one from the Alexandria database", "slab": {"atoms": 36, "thickness_A": 16.2, "surface_cell": {"a": 4.22, "b": 6.8, "gamma": 89.3}}}, "values": {"mean_surface_energy_J_per_m2": null, "ionisation_energy_eV": null, "electron_affinity_eV": null}, "ground_state": {"method": "r²SCAN+U", "program": "dft", "energy_above_hull_meV_per_atom": 169, "magnetic_order": "antiferromagnetic"}, "notes_on_the_results": {"notes": ["The slab, or the cell that it's set against, may not have kept the crystal's state of spins and orbitals, since the slab has under a quarter of that cell's gap. So its figures are unreliable, and none is given as a value.", "In the slab's middle, the orbitals that have a U started from the crystal's own filling. Near its faces they went on from a thinner slab's, which had started from that too. The free atoms were slightly shaken. Some or all of the outer Ni ions ended in another filling than the crystal's. The outer ions' other fillings weren't searched, and one may lie lower."], "on_the_method": {"known_error": "None applies, since it gives no value."}}, "run_times": {"this_property": ["The learned potential PET-OMat, first guess at the structure, which DFT may not use (12 atoms): 12 s on 4 vCPUs (AMD EPYC).", "The learned potential PET-OMat, screening and relaxations of candidate slabs, 3 runs (at most 96 atoms): from 2.4 min (1 face) to 9.4 min (15 faces) on 16 vCPUs, summing to 16 min.", "r²SCAN+U relaxation in a fixed cell, 14 runs (spin-polarised): from 11 s (12 atoms, 80 k-points, 5 steps) to 10 min (72 atoms, 12 k-points, cell with vacuum, 12 steps) on 16 vCPUs, summing to 35 min.", "r²SCAN+U single point, 2 runs (12 atoms, spin-polarised): 13 s (75 k-points) and 14 s (80 k-points) on 4 vCPUs (AMD EPYC).", "r²SCAN+U single point, 21 runs (spin-polarised): from 7 s (12 atoms, 96 k-points) to 5.1 min (72 atoms, 12 k-points, cell with vacuum) on 16 vCPUs, summing to 34 min.", "r²SCAN+U single point with band energies, 4 runs (spin-polarised, cell with vacuum): from 90 s (36 atoms, 35 k-points, bands at 35 k-points) to 8.2 min (72 atoms, 12 k-points, bands at 29 k-points) on 16 vCPUs, summing to 20 min.", "r²SCAN+U single point with band energies (12 atoms, 60 k-points, bands at 1 k-point, spin-polarised): 11 s on 4 vCPUs (AMD EPYC).", "HSE06 single point with band energies (12 atoms, 60 k-points, bands at 6 k-points, spin-polarised): 51 s on 16 vCPUs (AMD EPYC).", "HSE06 single point, 4 runs (spin-polarised, cell with vacuum): from 19 min (24 atoms, 12 k-points) to 3.9 h (48 atoms, 8 k-points) on 16 vCPUs, summing to 7.6 h.", "Together these used 150 vCPU-hours.", "These runs were for 4 cuts of its faces together."]}}